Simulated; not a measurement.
{"formula": "Rh2PtIn", "space_group": "I-4m2", "property": "magnetic ground state among collinear orders", "method": {"name": "r²SCAN", "program": "dft", "known_error": "On metals with no moment on V to Ni or in an f shell in our tests, it told rightly whether a magnet has a net moment or is an antiferromagnet in 4 of 7, gave moments to 7 of 18 that have no magnetic order, and made weak magnets' moments several times too large. Its competing phases and elements may have used any of our builds. Put on one zero, their energies agreed within 0.13 meV per atom in nine of ten, but about one magnetic run in fifty ended in another state."}, "notes": ["The moments are spins alone, and a site's is that within a sphere whose radius is about 0.4 of its atom's shortest bond.", "A label such as Rh1 counts that element's sites, in the structure's order.", "The values with spin–orbit coupling rest on a further run, with no atom moved and the spins started along c. All the others leave it out.", "The polarisation is averaged over about 0.1 eV.", "The magnetic orders were compared without spin–orbit coupling, which is strong on Rh, and can change which is lowest.", "r²SCAN can give a metal moments that are too large, or that the real one lacks, and can choose the wrong order."], "caution": "Some of these results are doubtful; see the notes after them.", "values": {"magnetic_order": "ferromagnetic", "kind_of_order_is_decided_in_this_method": true, "net_moment_μB_per_formula_unit": 1.24, "magnetisation_T": 0.23, "site_moments_μB": {"Rh1": 0.45, "Rh2": 0.68, "Pt": 0.18}, "spin_polarisation_at_fermi_level_percent": 43, "with_spin_orbit": {"sizes_of_spin_moments_μB": {"Rh": {"from": 0.41, "to": 0.62}, "Pt": 0.16}, "net_spin_moment_μB_per_formula_unit": 1.13}, "without_it_on_the_same_k_points": {"sizes_of_spin_moments_μB": {"Rh": {"from": 0.45, "to": 0.68}, "Pt": 0.18}, "net_spin_moment_μB_per_formula_unit": 1.24}, "list_of_orders": [{"order": "parallel spins", "energy_meV_per_magnetic_atom": 0}, {"order": "spins opposed in all of the Rh2–Rh2 pairs at 4.82 Å (0.3 μB on only half of the Rh)", "energy_meV_per_magnetic_atom": 23}, {"order": "spins opposed in 1/4 of the Rh1–Rh2 pairs at 2.79 Å and half of the Rh2–Rh2 pairs at 4.82 Å (0.3 μB on Rh)", "energy_meV_per_magnetic_atom": 24}]}, "structure": {"cell": {"a": 3.989, "c": 7.808}, "sites": [["Rh", "2a", 0, 0, 0], ["Rh", "2c", 0, 0.5, 0.25], ["Pt", "2b", 0, 0, 0.5], ["In", "2d", 0, 0.5, 0.75]], "relaxed_in": "r²SCAN", "starting_structure": "a calculated one from the Alexandria database"}, "ground_state": {"method": "r²SCAN", "program": "dft", "energy_above_hull_meV_per_atom": 52}, "notes_on_the_results": {"notes": ["By their coarse meshes of k-points, the list's energies can be several meV off.", "This is the lowest state found from 11 collinear starts. The list's distances and energies, per Rh, are from rougher runs with fewer k-points, on the structure relaxed from parallel spins. With the two compared states relaxed and with the full k-points, the best other state lies 24 meV per Rh higher. The list leaves out the state without moments, which lies at +26."]}}